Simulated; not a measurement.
{"formula": "AuSnIrS3", "space_group": "Cmcm", "property": "Mössbauer parameters", "of": {"nucleus": "193Ir"}, "method": {"name": "r²SCAN", "program": "dft", "known_error": "These runs use's own PAW data, which differ from the ground state's."}, "notes": ["Spin–orbit coupling is left out, which can move the gradients at and beside Au, Sn and Ir. In our tests it moved some heavy elements' by next to nothing, and Bi's in Bi₂Se₃ by over half.", "Where the asymmetry is near 1, the signs and Vzz's axis say little."], "values": {"sites": {"Ir": {"isomer_shift_mm_per_s": -0.76, "quadrupole_splitting_mm_per_s": -1.71, "Vzz_1e21_V_per_m2": -9.7, "asymmetry": 0.96, "Vzz_axis": "along a"}}}, "structure": {"cell": {"a": 3.599, "b": 15.269, "c": 8.995}, "sites": [["Au", "4c", 0, 0.302, 0.25], ["Sn", "4c", 0, 0.6681, 0.25], ["Ir", "4a", 0, 0, 0], ["S", "4c", 0, 0.045, 0.25], ["S", "8f", 0, 0.3985, 0.0276]], "relaxed_in": "r²SCAN", "starting_structure": "a calculated one from the Open Quantum Materials Database"}, "ground_state": {"method": "r²SCAN", "program": "dft", "energy_above_hull_meV_per_atom": 84, "magnetic_order": "none"}, "notes_on_the_results": {"notes": ["The parameters are for atoms at rest. Velocities are for the γ ray of 73 keV. The splitting has the sign of eQVzz, for the ground level's tabulated quadrupole moment Q of +751 mb (Stone, IAEA, INDC(NDS)-0833, 2021).", "By Löwdin's projections in the DFT code, Ir's d orbitals hold 7.82 electrons, and dxy + dx²−y² − (dxz + dyz)/2 − dz² is +0.02, with z along the axis of Vzz. These counts move charge from anions to cations, so they compare only between sites with like neighbours, and to about 0.03 electron. A positive imbalance makes Vzz more positive, but uneven p orbitals, which aren't counted, often outweigh it.", "The isomer shift is against Ir metal, from the density at the nucleus by a straight line that is fitted to the measured shifts of 7 sites. So few sites make the known error itself unsure, and five of them are complex ions, which we calculated in salts of our own choice."]}, "run_times": {"this_property": ["r²SCAN single point with electric field gradients (12 atoms, 900 k-points): 2.0 min on 4 vCPUs (Intel Xeon).", "r²SCAN single point with electric field gradients on a coarser k-mesh as a check (12 atoms, 432 k-points): 23 s on 4 vCPUs (Intel Xeon).", "r²SCAN single point (12 atoms, 432 k-points): 16 s on 16 vCPUs (AMD EPYC).", "Together these used 14 vCPU-minutes."]}}